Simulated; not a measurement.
{"film": "amorphous InGaZnO₄", "defect": "an oxygen vacancy", "method": "Plane-wave PAW DFT in VASP 6.6.1, with the potentials In_d, Ga_d_GW, Zn, O and H, at 450 eV, in a periodic amorphous cell of about 72 metal atoms, made self-consistent at the one k-point (¼, ¼, ¼). Each run begins with a rough one in PBEsol, which in a charged cell gives a BRMIX warning, as it starts from neutral atoms. Every run is a single point at a structure that r²SCAN relaxed in our DFT code, in a cell that a learned potential had quenched. A defect's structure is a minimum from a search about one site. It needn't be the lowest there, nor its charge the stable one. The cell has one defect for about 100 O, and a uniform background cancels any charge. Its O are matched to the perfect film's by the least movement, which also names any vacant site, and a distance from the defect is from the nearest of that site and its H. The O K edge is the absorption of X-rays by one O's 1s electron, in the dipole approximation, as the mean of three polarisations. The cell is made self-consistent, without spin, with a whole 1s electron or half of one taken from that O and from the cell, in the meta-GGA r²SCAN or LAK. With that density held, the empty levels are found at four special k-points. A line's energy is its level, plus the cost in total energy of the whole hole in the same functional, plus one constant for each method, which puts crystalline ZnO's highest peak at 537.6 eV, the median of seven published spectra, which span 1.1 eV. Lines are Gaussians, 1 eV wide at half height, and there are no vibrations or excitations of a second electron. Everything is for 528 to 548 eV. The edge is where the cross-section first reaches 0.25 Mb, the mean energy is weighted by it, and a peak is a maximum that stands out by 3% of the highest. An initial-state shift is the depth of r²SCAN's 1s level with no hole, less the mean in the perfect cell. For that, the levels of the half of the atoms that lie furthest from the defect are aligned with the perfect cell's. The O is the hydroxyl's, or at a vacancy the one within 4 Å whose level the vacancy changes most, up or down. It's compared with the O at the same site of the perfect film. A film's spectrum would be the mean over all its O. In, Ga and Zn count as bonded to O within 2.65, 2.35 and 2.5 Å, and to H within 2.45, 2.2 and 2.25, and H to O within 1.3.", "film's_making": "The film is modelled by 8 cubic, periodic and stoichiometric cells of 168 atoms, with no surface and no hydrogen of their own. A learned potential cooled each from a melt, at 10 K/ps from 1,900 to 700 K, at no pressure. r²SCAN relaxed the cells to zero pressure, though a cube keeps a shear stress of about 1 GPa, and aged them: it put a vacancy (neutral, and +2) or a proton at each O, or a hydride beside each metal atom, relaxed, undid that and relaxed again, and kept any form that was over 0.04 eV lower with no O–O or metal–metal bond. A wider search can still find lower ones. A sputtered or ALD film isn't made so, and its structure may differ.", "known_errors": "At three sites in r²SCAN with a whole hole, a 3×3×3 mesh in place of the four k-points changed the cross-section by 1% on average, and moved the edge and peaks by at most 0.1 eV, though a faint peak can come or go. No larger cell was tried, and no second code has repeated a spectrum.", "lab_check": "Six measured peaks of crystalline β-Ga₂O₃, In₂O₃ and Mg(OH)₂ were compared with our nearest ones. On the scale that we had fixed beforehand, from the highest peaks of ZnO and MgO, r²SCAN's with a whole hole were 1.0 eV off on average, or 30% of the peaks' spacing, which misses our bar of 15%. That matched different peaks of MgO, so after seeing the spectra we set the scale here on ZnO alone. On it the miss is 0.5 eV (15%) with a whole hole in either functional, which is no fresh test. Half a hole does as well on the oxides, but gives no separate first peak in the hydroxide. The heights weren't checked, and we found no measured spectrum of a film like these or of a defect.", "series": "O K edges: oxygen vacancies in amorphous InGaZnO₄", "cell": {"name": "cell 2, site 164", "atoms_with_no_defect": "In24 Ga24 Zn24 O96", "side_Å": 12.93, "film's_density_g/cm³": 5.84}, "charge": "0", "metals_about_the_vacant_site_in_the_perfect_film": "InGaZn", "atoms_within_4_Å_of_the_defect_or_described_below,_by_their_numbers_in_this_cell,_xyz_in_Å": "the vacant site: 0.00 0.00 0.00; Ga 29: -0.50 0.52 -1.54; Zn 66: 1.57 -0.66 -0.59; In 11: -1.29 -1.36 1.51; O 149: -1.92 -1.98 -0.44; O 127: -0.63 0.25 2.73; O 87: 0.22 2.21 -2.07; O 107: -0.47 -0.72 -2.96; O 154: -2.34 0.90 -1.87; O 99: 2.93 -0.57 0.93; Zn 67: 1.73 2.49 -0.87; O 109: 2.72 0.92 -1.43; O 94: 0.21 -2.85 1.72; O 74: -3.07 0.25 1.29; O 159: 1.71 -2.49 -1.44; In 8: -1.94 1.81 2.13; O 80: 1.04 3.40 0.70; In 12: -3.53 -0.57 -0.71; O 119: -2.22 2.92 0.34; Zn 53: 0.27 -2.50 -2.74; Zn 49: 2.90 0.18 2.69", "about_this_form": ["In r²SCAN this form's highest filled level lies 0.3 to 0.7 eV under the conduction edge. "], "O": "atom 127", "is": "the most changed O within 4 Å", "neighbours_(and_how_many_O_each_metal_has)": "In at 2.11 Å (5 O), In at 2.12 Å (5 O), In at 2.13 Å (5 O)", "from_the_defect_Å": 2.81, "in_the_perfect_film": "In at 2.07 Å (5 O), In at 2.11 Å (5 O), In at 2.18 Å (6 O)", "moved_from_there_Å": 0.17, "initial-state_shift_in_r²SCAN_eV": 0.06, "of_which_the_change_from_the_perfect_film_eV": 0.45, "absorption_in_the_perfect_film": {"cross-section_in_Mb_at_every_0.5_eV_from_528_eV": {"r²SCAN, whole hole": "0.00 0.00 0.00 0.00 0.01 0.04 0.16 0.40 0.79 1.13 1.15 0.91 0.70 0.52 0.51 0.58 0.58 0.59 0.55 0.49 0.52 0.56 0.65 0.59 0.46 0.41 0.38 0.37 0.38 0.41 0.47 0.52 0.49 0.41 0.38 0.39 0.40 0.38 0.35 0.32 0.34", "r²SCAN, half a hole": "0.00 0.00 0.00 0.01 0.03 0.10 0.21 0.38 0.70 1.05 1.19 1.18 0.90 0.68 0.71 0.72 0.71 0.69 0.62 0.62 0.62 0.73 0.77 0.67 0.59 0.52 0.48 0.44 0.45 0.50 0.57 0.60 0.53 0.47 0.47 0.47 0.46 0.42 0.37 0.38 0.41", "LAK, whole hole": "0.00 0.00 0.00 0.00 0.01 0.05 0.17 0.42 0.80 1.13 1.13 0.92 0.72 0.54 0.52 0.57 0.56 0.57 0.51 0.47 0.49 0.53 0.61 0.54 0.43 0.39 0.37 0.37 0.38 0.42 0.48 0.52 0.47 0.40 0.38 0.39 0.39 0.37 0.33 0.31 0.33"}, "peaks_in_eV_(and_Mb)": {"r²SCAN, whole hole": "532.7 (1.20), 536.5 (0.59), 539.1 (0.65), 543.6 (0.53)", "r²SCAN, half a hole": "533.2 (1.21), 535.2 (0.72), 538.8 (0.78), 543.4 (0.61)", "LAK, whole hole": "532.7 (1.18), 536.4 (0.57), 539.0 (0.61), 543.5 (0.52)"}, "edge_eV": {"r²SCAN, whole hole": 531.23, "r²SCAN, half a hole": 531.15, "LAK, whole hole": 531.19}, "mean_energy_eV": {"r²SCAN, whole hole": 538.28, "r²SCAN, half a hole": 538.37, "LAK, whole hole": 538.21}}, "absorption_with_the_defect": {"cross-section_in_Mb_at_every_0.5_eV_from_528_eV": {"r²SCAN, whole hole": "0.00 0.00 0.00 0.00 0.00 0.03 0.13 0.43 0.91 1.25 1.25 0.93 0.69 0.55 0.49 0.51 0.53 0.50 0.50 0.46 0.45 0.46 0.51 0.56 0.52 0.47 0.42 0.38 0.38 0.41 0.43 0.44 0.47 0.48 0.44 0.42 0.43 0.42 0.39 0.37 0.38", "r²SCAN, half a hole": "0.00 0.00 0.00 0.00 0.02 0.08 0.21 0.45 0.79 1.24 1.42 1.22 0.92 0.71 0.68 0.70 0.64 0.61 0.57 0.55 0.54 0.56 0.64 0.64 0.61 0.56 0.49 0.45 0.47 0.50 0.49 0.52 0.55 0.52 0.50 0.50 0.48 0.45 0.42 0.42 0.46", "LAK, whole hole": "0.00 0.00 0.00 0.00 0.01 0.04 0.15 0.45 0.93 1.26 1.23 0.92 0.69 0.55 0.49 0.50 0.49 0.47 0.48 0.44 0.43 0.44 0.47 0.51 0.48 0.44 0.40 0.37 0.38 0.41 0.43 0.44 0.48 0.48 0.44 0.42 0.43 0.42 0.38 0.36 0.37"}, "peaks_in_eV_(and_Mb)": {"r²SCAN, whole hole": "532.7 (1.30), 535.8 (0.53), 539.5 (0.56), 544.3 (0.49)", "r²SCAN, half a hole": "532.9 (1.42), 539.2 (0.65), 543.9 (0.55)", "LAK, whole hole": "532.7 (1.30), 539.5 (0.51), 544.2 (0.49)"}, "edge_eV": {"r²SCAN, whole hole": 531.25, "r²SCAN, half a hole": 531.09, "LAK, whole hole": 531.22}, "mean_energy_eV": {"r²SCAN, whole hole": 538.32, "r²SCAN, half a hole": 538.3, "LAK, whole hole": 538.28}}, "change_from_the_perfect_film_eV": {"edge": {"r²SCAN, whole hole": 0.02, "r²SCAN, half a hole": -0.06, "LAK, whole hole": 0.03}, "mean energy": {"r²SCAN, whole hole": 0.03, "r²SCAN, half a hole": -0.07, "LAK, whole hole": 0.07}}, "run_times": ["r²SCAN ground state, with core levels and field gradients, in VASP, 2 runs (167 to 168 atoms): 791 to 1,333 s each on 16 vCPUs (AMD EPYC).", "r²SCAN single point with a core hole, and its absorption at that density, in VASP, 2 runs (167 to 168 atoms): 2,446 to 2,606 s each on 16 vCPUs (AMD EPYC, Intel Xeon).", "r²SCAN single point with half a core hole, and its absorption at that density, in VASP, 2 runs (167 to 168 atoms): 2,048 to 3,205 s each on 16 vCPUs (Intel Xeon).", "LAK single point with a core hole, and its absorption at that density, in VASP, 2 runs (167 to 168 atoms): 2,245 to 2,467 s each on 16 vCPUs (AMD EPYC).", "LAK ground state, with core levels and field gradients, in VASP, 2 runs (167 to 168 atoms): 508 to 603 s each on 16 vCPUs (Intel Xeon)."]}